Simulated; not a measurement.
{"formula": "BeS", "space_group": "F-43m", "property": "phonon-limited carrier mobility", "of": {"carriers": "holes"}, "method": {"name": "Iterated Boltzmann equation with all phonons and electron–phonon matrix elements in PBEsol at the structure given, dipoles and quadrupoles included, on bands that our own script fitted to HSE06's, with spin–orbit coupling in the bands but not in the permittivities", "program": "ABINIT 10.8.3, and our DFT code for HSE06's bands", "known_error": "It leaves out defects, dopants and two-phonon scattering, and in our tests on ten mobilities it gave 0.7 to 3.2 times the measured value, and typically 1.7 times."}, "notes": ["The remaining notes are on the crystal's structure and ground state.", "The gap in r²SCAN is typically 20 to 30% too narrow, by our tests."], "caution": "Some of these results are doubtful; see the notes after them.", "values": {"drift_mobility_300K_cm2_per_V_s": 140, "weighted_mobility_300K_cm2_per_V_s": 230, "diffusion_coefficient_300K_cm2_per_s": 3.6, "momentum_relaxation_time_300K_fs": 63, "acoustic_branches_share_of_resistance_to_nearest_5_percent": 25, "conductivity_mass_300K_in_electron_masses": 0.78, "density_of_states_mass_of_all_valleys_300K_in_electron_masses": 1.4, "effective_density_of_states_300K_1e19_per_cm3": 4.0, "modelled_seebeck_coefficient_at_1e18_per_cm3_300K_microvolt_per_K": 490, "modelled_highest_power_factor_300K_microwatt_per_cm_K2": 29, "electronic_permittivity": 4.8, "static_permittivity": 6.8, "highest_phonon_energy_meV": 83}, "structure": {"cell": {"a": 4.869}, "sites": [["Be", "4a", 0, 0, 0], ["S", "4c", 0.25, 0.25, 0.25]], "relaxed_in": "r²SCAN", "starting_structure": "a measured one from the Crystallography Open Database"}, "ground_state": {"method": "r²SCAN", "program": "our DFT code", "energy_above_hull_meV_per_atom": 0, "magnetic_order": "none"}, "notes_on_the_results": {"notes": ["The power factor isn't converged with the carriers' mesh of wavevectors.", "The holes lie in one valley at Γ. The band nearest the gap holds 86% of the holes, and the next bands hold the rest.", "The permittivities are PBEsol's, with its gap widened by 1.13 eV, as much as HSE06 widens it between PBEsol's edges. 1/ε∞ − 1/ε₀, together with the polar phonons' energy, sets how strongly those of long wavelength scatter. At shorter wavelengths the scattering keeps more of PBEsol's own screening.", "The Seebeck coefficient and the power factor are from a model with these carriers alone, in which the conductivity is a power of the energy, fitted to the Boltzmann equation's solution. The power factor is the highest within the doping that the model covers, at about 5 × 10¹⁹ per cm³. The model leaves out scattering by dopants, screening by their carriers, and phonon drag. In our tests on 19 samples of seven crystals, within the doping that it covers, it gave 0.3 to 1.4 times the measured Seebeck coefficients, and typically 0.8 times. It gave 1.2 to 6 times four measured power factors. Whether a crystal with so wide a gap can be doped that far isn't calculated. With a third as many wavevectors the power factor is 29% higher, so it isn't converged. On that mesh the mobility changes the other way, so the difference comes from the model's fitted exponent or the density-of-states mass.", "With PBEsol's own bands (conductivity mass 0.8 mₑ) and electronic permittivity (5.4), the mobility would be about the same. With a third as many wavevectors for the carriers, the mobility is 2% lower."]}, "run_times": {"this_property": ["ABINIT, PBEsol search for band valleys with its ground state (2 atoms, bands with spin–orbit coupling): 50 s on 32 vCPUs (AMD EPYC).", "ABINIT, PBEsol DFPT electron–phonon coupling with its ground state and iterative Boltzmann mobilities (2 atoms, 5×5×5 q-mesh, k-meshes up to 52×52×52 near the band edge, bands with spin–orbit coupling): 8.9 min on 32 vCPUs (Intel Xeon)."]}}